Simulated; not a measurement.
{"formula": "AgMgCl4", "space_group": "P2_1/c", "property": "band gap", "method": {"name": "HSE06, without phonons or spin–orbit coupling", "program": "dft", "known_error": "We have no test on such magnets, and in our tests on 44 magnetic insulators of 3d metals HSE06 missed the measured gap by 0.7 eV on average."}, "notes": ["Whether the gap is direct is judged in the zone of the magnetic cell, which is twice as large as the crystal's primitive cell and folds its bands.", "The remaining notes are on the crystal's structure and ground state.", "r²SCAN+rVV10 can choose the wrong magnetic order, or give one to a crystal that really has none."], "values": {"band_gap_eV": 1.46, "gap_type": "indirect", "least_direct_gap_eV": 1.53, "sizes_of_the_largest_moments_within_atomic_spheres_μB": {"Ag": 0.41, "Cl": 0.13}}, "structure": {"cell": {"a": 6.329, "b": 3.728, "c": 13.366, "beta": 119.97}, "sites": [["Ag", "2a", 0, 0, 0], ["Mg", "2d", 0.5, 0, 0.5], ["Cl", "4e", 0.0546, 0.0674, 0.3741], ["Cl", "4e", 0.4569, 0.501, 0.6179]], "relaxed_in": "r²SCAN+rVV10", "starting_structure": "a calculated one from the Alexandria database"}, "ground_state": {"method": "r²SCAN+rVV10", "program": "dft", "energy_above_hull_meV_per_atom": 27, "band_gap_eV": 0.51, "magnetic_order": "antiferromagnetic"}, "run_times": {"this_property": ["HSE06 single point with band energies (24 atoms, 18 k-points, bands at 10 k-points, spin-polarised): 67 s on 16 vCPUs (Intel Xeon)."]}}